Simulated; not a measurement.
{"formula": "La8Pd4O21", "space_group": "P6_3cm", "property": "electric field gradients and quadrupole couplings", "method": {"name": "r²SCAN", "program": "dft", "known_error": "In our tests on 74 crystals, none a known magnet or with a U, 83 quadrupole couplings lay typically 10% from the measured ones, but small ones can be far off, and in four salts with nearly degenerate d orbitals Fe's Mössbauer splittings were mostly 1.6 to 3 times too large."}, "notes": ["The gradients are for atoms at rest. Vzz is the tensor's principal value of largest size. A coupling is the size of eQVzz/h, for the isotope's tabulated quadrupole moment Q (Stone, IAEA, INDC(NDS)-0833, 2021). A site's number counts its element's sites in the structure's order.", "The gradients are those of the magnetic state, whose order, uneven filling of the orbitals or slight distortion can give a site a gradient or an asymmetry that the structure's symmetry forbids. Where it makes a site's atoms differ, the largest is given. An NQR line leaves out the hyperfine field of that order, which would split it.", "The remaining notes are on the crystal's structure and ground state.", "Without a U, r²SCAN can turn an insulating oxide or halide with moments into a metal.", "r²SCAN can give a metal moments that are too large, or that the real one lacks, and can choose the wrong order."], "caution": "Some of these results are doubtful; see the notes after them.", "values": {"sites": {"La1": {"Vzz_1e21_V_per_m2": -0.65, "asymmetry": 0.0, "Vzz_axis": "along c", "isotope": "139La", "quadrupole_coupling_size_MHz": 3.22, "highest_NQR_line_MHz": 0.69}, "La2": {"Vzz_1e21_V_per_m2": -20.2, "asymmetry": 0.99, "isotope": "139La", "quadrupole_coupling_size_MHz": 101, "highest_NQR_line_MHz": 19.3}, "La3": {"Vzz_1e21_V_per_m2": -19.8, "asymmetry": 0.41, "Vzz_axis": "at 25° to its shortest bond (to O)", "isotope": "139La", "quadrupole_coupling_size_MHz": 98.4, "highest_NQR_line_MHz": 20.7}, "Pd1": {"Vzz_1e21_V_per_m2": null}, "Pd2": {"Vzz_1e21_V_per_m2": null}, "O1": {"Vzz_1e21_V_per_m2": 11.6, "asymmetry": 0.79, "isotope": "17O", "quadrupole_coupling_size_MHz": 7.18, "highest_NQR_line_MHz": 1.97}, "O2": {"Vzz_1e21_V_per_m2": 10.9, "asymmetry": 0.07, "isotope": "17O", "quadrupole_coupling_size_MHz": 6.74, "highest_NQR_line_MHz": 2.02}, "O3": {"Vzz_1e21_V_per_m2": 12.1, "asymmetry": 0.03, "isotope": "17O", "quadrupole_coupling_size_MHz": 7.5, "highest_NQR_line_MHz": 2.25}, "O4": {"Vzz_1e21_V_per_m2": 11.6, "asymmetry": 0.08, "isotope": "17O", "quadrupole_coupling_size_MHz": 7.19, "highest_NQR_line_MHz": 2.15}, "O5": {"Vzz_1e21_V_per_m2": 10.6, "asymmetry": 0.22, "isotope": "17O", "quadrupole_coupling_size_MHz": 6.58, "highest_NQR_line_MHz": 1.96}}}, "structure": {"cell": {"a": 9.882, "c": 10.836}, "sites": [["La", "4b", "1/3", "2/3", 0], ["La", "6c", 0.2401, 0, 0.1565], ["La", "6c", 0.3988, 0, 0.7923], ["Pd", "2a", 0, 0, 0.3898], ["Pd", "6c", 0.3565, 0, 0.4851], ["O", "6c", 0.1545, 0, 0.5079], ["O", "6c", 0.1587, 0, 0.7788], ["O", "6c", 0.442, 0, 0.0073], ["O", "12d", 0.1588, 0.4558, 0.3493], ["O", "12d", 0.1638, 0.4373, 0.617]], "relaxed_in": "r²SCAN", "starting_structure": "a guess, made by putting other elements into another crystal's structure, and relaxing or resizing it with learned potentials"}, "ground_state": {"method": "r²SCAN", "program": "dft", "energy_above_hull_meV_per_atom": 10, "magnetic_order": "ferromagnetic"}, "notes_on_the_results": {"notes": ["In 10²¹ V/m², Vzz comes out as −2.04 (asymmetry 0.00) at Pd1 and +2.41 (asymmetry 0.66) at Pd2. That isn't given as a value, since it's what is left of large parts that cancel, on which our codes have disagreed.", "At O1, O2, O3, O4 and O5, a coarser mesh of k-points may change the gradient by up to a quarter, or by 0.04 × 10²¹ V/m² where it is small.", "Where the asymmetry is near 1, Vzz's sign and axis say little.", "The remaining notes are on the crystal's structure and ground state.", "The ground state's Fermi level lies about 0.1 eV below a gap of about 1.7 eV, with 4 holes between them for every 66 atoms."]}, "run_times": {"this_property": ["r²SCAN single point with electric field gradients, 2 runs (66 atoms, spin-polarised): 4.9 min (100 k-points) and 7.4 min (135 k-points) on 16 vCPUs."]}}